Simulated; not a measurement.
{"formula": "Ni9SnGe2", "space_group": "P4/mmm", "property": "orbital make-up of the electronic states", "method": {"name": "r²SCAN, with Löwdin's projections of the states", "program": "our DFT code", "known_error": "In our tests on 61 crystals, our DFT code and VASP agreed within 0.05 eV on a centre and 1 point on a share nine times in ten, but another choice of orbitals often changes a share by 10 to 60% of itself, and typically moves a centre by 0.1 eV, or by 0.3 for an early metal's d and 0.7 for a metal's p."}, "notes": ["Our DFT code projects the states on free atoms' orbitals, made orthogonal by Löwdin's method, and our own script averages over energy, so counts and shares are approximate.", "A shell's centre is the mean energy of the middle 80% of its filled states, over all its element's atoms, and its marks are the means around their 10% and 90% points. Its count includes its share of the bonds, so a formally empty shell has one too.", "Energies are from the Fermi level, and states are counted down to −12 eV, or −17 for Sn 5s, Sn 5p, Ge 4s and Ge 4p. A shell may have gaps between its marks, so its centre is a mean and needn't be a level. Weight in a distant band can pull a mark far out, and the centre too.", "Densities of states are of both spins, and are converged to about 5%, except beside narrow peaks and in dips. Those at the Fermi level are averaged over about 0.1 eV, so beside a steep edge they take in its tail.", "The rest of the states lies in shells that aren't named, such as most elements' outer s, or in no orbital, as between the atoms. Most metals' empty p shells aren't projected on, so their neighbours' counts and shares take in part of that weight.", "These states are calculated without spin–orbit coupling, which would split Sn 5p."], "caution": "The crystal's structure or ground state is in some doubt; see the notes after the results.", "values": {"filled_shells": {"Ni 3d": {"electrons_per_atom": 8.9, "centre_eV": -1.94, "lower_mark_eV": -3.8, "upper_mark_eV": -0.6}, "Sn 5s": {"electrons_per_atom": 1.5, "centre_eV": -8.66, "lower_mark_eV": -10.9, "upper_mark_eV": -2.9}, "Sn 5p": {"electrons_per_atom": 2.9, "centre_eV": -4.72, "lower_mark_eV": -7.5, "upper_mark_eV": -2.2}, "Ge 4s": {"electrons_per_atom": 1.5, "centre_eV": -9.78, "lower_mark_eV": -11.7, "upper_mark_eV": -3.4}, "Ge 4p": {"electrons_per_atom": 3.0, "centre_eV": -4.93, "lower_mark_eV": -7.2, "upper_mark_eV": -2.4}}, "states_at_the_fermi_level_per_eV_per_atom": 0.45, "mean_states_per_eV_per_atom_in_ranges_from_the_fermi_level": {"−1.5 to 0 eV": 2.08, "−0.3 to 0 eV": 0.82, "0 to 0.3 eV": 0.3, "0 to 1.5 eV": 0.44}, "shares_at_the_fermi_level_percent": {"Ni 3d": 95, "Ge 4p": 2, "Sn 5p": 1, "the rest": 1}, "states_at_the_fermi_level_per_eV_per_atom_of_its_element": {"Ni 3d": 0.57, "Sn 5s": 0.001, "Sn 5p": 0.067, "Ge 4s": 0.001, "Ge 4p": 0.067}}, "structure": {"cell": {"a": 3.594, "c": 10.714}, "sites": [["Ni", "1a", 0, 0, 0], ["Ni", "2e", 0, 0.5, 0.5], ["Ni", "2g", 0, 0, 0.3388], ["Ni", "4i", 0, 0.5, 0.1781], ["Sn", "1c", 0.5, 0.5, 0], ["Ge", "2h", 0.5, 0.5, 0.3379]], "relaxed_in": "r²SCAN", "starting_structure": "a calculated one from the Alexandria database"}, "ground_state": {"method": "r²SCAN", "program": "our DFT code", "energy_above_hull_meV_per_atom": 9, "magnetic_order": "ferromagnetic", "kind_of_order_is_decided_in_this_method": false}, "notes_on_the_results": {"notes": ["Within 1.5 eV of the Fermi level the density of states, per eV and atom and averaged over about 0.1 eV, is highest (3.67) at −1.25 eV. It stays above half of that from −1.58 to −0.68 eV, which reaches beyond those 1.5 eV. Within 1.5 eV of the Fermi level it is lowest (0.25) at +0.20 eV.", "The remaining notes are on the crystal's structure and ground state.", "The magnetic order is undecided, since the lowest states are too close to rank with confidence. DFT often gives a metal weak moments that the real one lacks, so this one's may not be real."]}, "run_times": {"this_property": ["Our DFT code, r²SCAN single point with density of states (12 atoms, 400 k-points, 1,944-point k-mesh for the density of states, spin-polarised): 93 s on 16 vCPUs (AMD EPYC)."]}}